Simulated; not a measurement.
{"formula": "SrFe3(CO3)4", "space_group": "R3", "property": "band gap and magnetic moments under pressure", "method": {"name": "r²SCAN+U (U = 2.5 eV on Fe), from cells of slightly less and more volume with the shape and atoms relaxed, at 0 K", "program": "dft", "known_error": "In our tests of r²SCAN on nine mostly stiff crystals without moments, the gap's dE/d ln V was on average 1.0 eV from the measured one and its dE/dP 7 meV per GPa, though a soft crystal's error per GPa can be many times that, and those tests say nothing of a magnet's slopes."}, "notes": ["The remaining notes are on the crystal's structure and ground state.", "In our tests on oxides, the gap in r²SCAN with a U missed measured ones by 0.5 eV on average, and was about as often too wide as too narrow.", "r²SCAN+U can choose the wrong magnetic order, or give one to a crystal that really has none.", "With a U, an order of the d orbitals can distort a crystal far more than it really does."], "caution": "Some of these results are doubtful; see the notes after them.", "structure": {"cell": {"a": 9.673, "c": 8.084}, "sites": [["Sr", "3a", 0, 0, 0], ["Fe", "9b", 0.008, 0.5469, 0.0236], ["C", "3a", 0, 0, 0.527], ["C", "9b", 0.1232, 0.3361, 0.8605], ["O", "9b", 0.0017, 0.1934, 0.206], ["O", "9b", 0.016, 0.5959, 0.5452], ["O", "9b", 0.1219, 0.4435, 0.5], ["O", "9b", 0.134, 0.1323, 0.5274]], "relaxed_in": "r²SCAN+U (U = 2.5 eV on Fe)", "starting_structure": "a calculated one from the Alexandria database"}, "values": {"gap_slope_with_pressure_meV_per_GPa": null, "gap_slope_with_log_volume_eV": null, "least_direct_gap_slope_with_log_volume_eV": null, "log_moment_slope_with_log_volume": null, "hydrostatic_bulk_modulus_GPa": null}, "ground_state": {"method": "r²SCAN+U", "program": "dft", "energy_above_hull_meV_per_atom": 27, "band_gap_eV": 3.15, "magnetic_order": "antiferromagnetic"}, "notes_on_the_results": {"notes": ["Under pressure the cell has a strain that costs next to nothing, so no slope is given.", "Its elastic constants didn't settle whether the structure is mechanically stable, and these results are for it with its symmetry kept.", "The remaining notes are on the crystal's structure and ground state.", "The crystal's relaxation began in space group R32 with 20 atoms in the primitive cell, and didn't keep that symmetry."]}, "run_times": {"this_property": ["r²SCAN+U relaxation in a fixed cell, 7 runs (40 atoms, 100 k-points, spin-polarised): from 9.0 min (4 steps) to 23 min (11 steps) on 16 vCPUs (AMD EPYC), summing to 2.0 h."]}}